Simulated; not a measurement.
{"formula": "Cs4Os2OCl10", "space_group": "Pbca", "property": "relaxed structure and formation energy", "method": {"name": "r²SCAN+rVV10", "program": "dft"}, "notes": ["A learned potential took the relaxation's first steps, and DFT finished it. No distortion of lower symmetry was looked for, except any that an order of spins or orbitals brings, so the crystal may be unstable against one.", "The values with spin–orbit coupling rest on a further run, with no atom moved. All the others leave it out.", "The hull is built from a list of measured and predicted phases of these elements, in the same method. Most of those were relaxed by a learned potential and then loosely by DFT, which in a few left the potential's cell as it was.", "In our tests the cohesive energies of 22 transition metals missed by 0.4 eV per atom on average, and a compound carries its elements' errors in proportion.", "A label such as Cs1 counts that element's sites, in the structure's order.", "The formation energy is relative to bcc Cs, hcp Os, O₂ molecules and Cl₂ molecules.", "Our list of phases has no other structure of this formula, so none was compared.", "With spin–orbit coupling a gap in r²SCAN+rVV10 is usually too narrow, so it needn't be nearer the real one than the gap without."], "caution": "Some of these results are doubtful; see the notes after them.", "structure": {"cell": {"a": 11.476, "b": 13.831, "c": 12.511}, "sites": [["Cs", "8c", 0.0203, 0.1455, 0.2755], ["Cs", "8c", 0.2129, 0.637, 0.8972], ["Os", "8c", 0.0913, 0.5926, 0.5565], ["O", "4a", 0, 0, 0], ["Cl", "8c", 0.0177, 0.0967, 0.7812], ["Cl", "8c", 0.028, 0.2193, 0.0121], ["Cl", "8c", 0.2088, 0.7156, 0.6308], ["Cl", "8c", 0.2101, 0.6041, 0.4012], ["Cl", "8c", 0.2252, 0.0179, 0.1342]], "relaxed_in": "r²SCAN+rVV10", "before_relaxation": {"source": "a calculated one from the Materials Project", "space_group": "Pbca", "cell": {"a": 12.002, "b": 14.209, "c": 12.676}, "sites": [["Cs", "8c", 0.0209, 0.1396, 0.2836], ["Cs", "8c", 0.2124, 0.6368, 0.8955], ["Os", "8c", 0.0861, 0.5936, 0.5544], ["O", "4a", 0, 0, 0], ["Cl", "8c", 0.0189, 0.1009, 0.7841], ["Cl", "8c", 0.0293, 0.2166, 0.0168], ["Cl", "8c", 0.1972, 0.7162, 0.6264], ["Cl", "8c", 0.2024, 0.6039, 0.4008], ["Cl", "8c", 0.2164, 0.0121, 0.1346]]}}, "values": {"formation_energy_eV_per_atom": -1.594, "energy_above_hull_meV_per_atom": 12, "cohesive_energy_eV_per_atom": 3.73, "band_gap_eV": 1.03, "gap_is_direct": true, "least_direct_gap_eV": 1.03, "density_g_per_cm3": 4.29, "volume_Å3_per_atom": 29.2, "magnetic_order": "none", "formation_energy_with_spin_orbit_eV_per_atom": -1.597, "band_gap_with_spin_orbit_eV": 0.69, "least_direct_gap_with_spin_orbit_eV": 0.69, "dimensions_of_bonding": 3, "is_polar": false, "nearest_neighbours_Å": {"Os–O": 1.8, "Os–Cl": 2.36, "Cs–Cl": 3.43}, "neighbours": {"Cs1": "10 Cl at 3.43 to 4.08 Å", "Cs2": "10 Cl at 3.45 to 3.93 Å", "Os": "1 O at 1.80 Å and 5 Cl (1 at 2.36, 3 at 2.38 and 1 at 2.39 Å) [OsOCl₅ octahedron, angles 86 to 95°]", "O": "2 Os at 1.80 Å (180° apart)", "Cl1, Cl2 and Cl4": "1 Os at 2.38 to 2.39 Å and 4 Cs at 3.45 to 3.59 Å", "Cl3": "1 Os at 2.36 Å and 4 Cs (3 at 3.46 to 3.56 and 1 at 4.08 Å)", "Cl5": "1 Os at 2.38 Å and 4 Cs (2 at 3.43 to 3.47 and 2 at 3.93 to 3.98 Å)"}, "shortest_distances_of_other_pairs_Å": {"Os–Os": 3.6, "Cs–O": 4.0}, "lowest_mixture_of_other_formulas": [{"formula": "Cs2OsCl6", "space_group": "I4/mmm", "share_of_atoms": 0.794, "formation_energy_eV_per_atom": -1.555, "structure_is_by_analogy": true}, {"formula": "CsCl", "space_group": "Pm-3m", "share_of_atoms": 0.118, "formation_energy_eV_per_atom": -2.341, "structure_is_from": "the Materials Project"}, {"formula": "OsO2", "space_group": "P4_2/mnm", "share_of_atoms": 0.088, "formation_energy_eV_per_atom": -1.086, "structure_is_from": "the Materials Project"}], "energy_above_that_mixture_meV_per_atom": 12}, "notes_on_the_results": {"notes": ["Through its 1 O and 5 Cl, Os shares a corner with 1 Os (Os–O–Os 180°). That count leaves out Cs.", "The relaxed crystal is itself among the listed phases, one from the Materials Project, and the Materials Project or the COD lists a sample in its space group.", "No moments survive from a start with parallel spins.", "The band gap is direct, at Γ.", "Its band edges weren't searched for again with spin–orbit coupling, so its gap with that may be too wide.", "At its size, the gap in r²SCAN+rVV10 is typically 20 to 40% too narrow, by our tests, and can be under half the real one."], "on_the_method": {"known_error": "On compounds with a large volume per atom in our tests, it missed measured formation enthalpies by 0.06 eV per atom and volumes by 1.7% on average. Its competing phases and elements may have used any of our builds. Put on one zero, their energies agreed within 0.13 meV per atom in nine of ten, but about one magnetic run in fifty ended in another state."}}, "run_times": {"relaxation_and_ground_state": ["The learned potential PET-MAD, first guess at the structure, which DFT may not use (68 atoms): 24 s on 4 vCPUs (AMD EPYC).", "r²SCAN+rVV10 single point, 3 runs (68 atoms): from 12 s (4 k-points) to 46 s (24 k-points) on 16 vCPUs (AMD EPYC), summing to 88 s.", "r²SCAN+rVV10 relaxation (68 atoms, 4 k-points, 5 steps): 30 s on 16 vCPUs (Intel Xeon).", "r²SCAN+rVV10 single point with band energies, 2 runs (68 atoms, 8 k-points): 24 s (bands at 11 k-points) and 80 s (bands at 42 k-points) on 16 vCPUs (AMD EPYC).", "r²SCAN+rVV10+SOC single point with band energies (68 atoms, 4 k-points, bands at 10 k-points): 79 s on 16 vCPUs (AMD EPYC).", "Together these used 82 vCPU-minutes."]}}